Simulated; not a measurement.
{"formula": "Ni3Al", "space_group": "Pm-3m", "property": "sound speeds, the Debye temperature, and rough estimates of the thermal conductivity", "method": {"name": "Christoffel's equation for sound, starting from the crystal as relaxed in BEEF-vdW", "program": "VASP 6.6.1", "run_in": "BEEF-vdW", "by_quantity": ["Debye temperature, longitudinal speed of sound, transverse speed of sound: BEEF-vdW, from the elastic constants"], "in_general": "The elastic constants, from strained cells in the ground state's own method, give the speeds and the Debye temperature. Cahill's model gives the conductivity of a glass, and Slack's formula a rough one for the crystal, with no scattering calculated and the anharmonicity guessed from Poisson's ratio. In our test on 51 measured crystals, with r²SCAN's elastic constants, Slack's was typically off by a factor of 2.6, either way. The ground state's own program gives the stresses. Our own scripts fit the elastic constants to them, and apply the published formulas."}, "values": {"longitudinal_sound_speed_of_a_polycrystal_in_km/s": 6.24, "shear_sound_speed_of_a_polycrystal_in_km/s": 3.39, "Debye_mean_of_the_sound_speeds_in_km/s": 3.71, "highest_sound_speed_in_any_direction_in_km/s": 6.83, "lowest_sound_speed_in_any_direction_in_km/s": 2.5, "acoustic_impedance_of_a_polycrystal_in_MRayl": 45.7, "Debye_temperature_from_the_elastic_constants_in_K": 489, "least_lattice_thermal_conductivity_at_300_K_by_Cahill's_model_in_W/(m_K)": 1.19, "lattice_thermal_conductivity_at_300_K_by_Slack's_formula_in_W/(m_K)": null}, "structure": {"cell": {"a": 3.586}, "sites": [["Ni", "3c", 0, 0.5, 0.5], ["Al", "1a", 0, 0, 0]], "relaxed_in": "BEEF-vdW", "starting_structure": "a calculated one from the Materials Project"}, "notes_on_the_results": {"notes": ["Sound, from the elastic constants by VASP's BEEF-vdW: in a polycrystal 6.24 km/s lengthwise and 3.39 in shear, from a bulk modulus of 173 GPa, a shear modulus of 83.9 GPa and a density of 7.31 g/cm³. Its acoustic impedance is 45.7 MRayl.", "The three waves' speeds in km/s are 5.66, 4.15 and 4.15 along a. Over all directions they range from 2.50 to 6.83.", "Debye temperature: 489 K, from a mean speed of 3.71 km/s, which is over the single crystal's directions and weights the slowest waves most.", "Cahill's model gives 1.19 W/(m K) at 300 K for the conductivity that its lattice would have as a glass, which is roughly the least that it could have.", "In BEEF-vdW it is a metal, whose electrons carry and scatter heat, so Slack's estimate is left out."]}, "run_times": {"this_calculation": ["The learned potential PET-OMat, finite-difference Hessian to precondition DFT's relaxation, 3 runs (4 atoms): 1 s each on 4 vCPUs (AMD EPYC), summing to 3 s.", "VASP, BEEF-vdW relaxation in a fixed cell for the elastic constants, 3 runs (4 atoms, 21×21×21 k-mesh, spin-polarised, 1 step): 3.1 to 17 min each on 16 vCPUs (AMD EPYC), summing to 31 min.", "Together these used 8.4 vCPU-hours."]}}